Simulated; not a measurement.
{"formula": "LiCoO2", "space_group": "R-3m", "property": "the optical frequencies, with the atoms that move in each", "method": {"name": "lattice dynamics at Γ, starting from the crystal as relaxed in B3LYP", "program": "our DFT code", "run_in": "B3LYP", "as_run": ["Our DFT code calculated the vibrations at Γ by perturbation theory in B3LYP, for the relaxed crystal."], "in_general": "The harmonic frequencies at the zone centre of the primitive cell are calculated in the ground state's own method and magnetic order, for a metal or an insulator. They leave out the longitudinal shift, anharmonicity and the rest of the zone, so they can't show that a crystal is stable. Against 15 or more crystals' measurements, r²SCAN's and HSE06's highest frequency was typically 2 or 3% off, more if soft. Our DFT code gives the force constants, or VASP the forces on displaced atoms, from which our own scripts take them. The scripts impose the crystal's symmetry and the acoustic sum rule, and find the modes."}, "notes": ["Our DFT code calculated the vibrations at Γ by perturbation theory in B3LYP, for the relaxed crystal."], "structure": {"cell": {"a": 2.828, "c": 14.112}, "sites": [["Li", "3a", 0, 0, 0], ["Co", "3b", 0, 0, 0.5], ["O", "6c", 0, 0, 0.239]], "relaxed_in": "B3LYP", "starting_structure": "a measured one from the Crystallography Open Database"}, "values": {"lowest_optical_vibration_at_Γ_in_cm⁻¹": 198, "highest_vibration_at_Γ_without_the_longitudinal_shift_in_cm⁻¹": 612}, "notes_on_the_results": {"notes": ["Optical vibrations at Γ in cm⁻¹, each with the element that has the largest share of its kinetic energy: 198 (×2, 93% Li), 377 (86% Li), 497 (×2, 100% O), 540 (×2, 65% O), 610 (54% O), 612 (100% O). In a polar crystal these are the transverse frequencies.", "Each element's frequency in cm⁻¹, if one of its atoms moved in every primitive cell, all in step, with the other atoms held, as a root mean square over sites and directions: Li 271, Co 345 and O 494. That leaves out the forces between an atom and its own copies, the nearest 2.8 Å away, so an atom that moved alone could be far faster. The root mean square of all the frequencies at Γ, with the three acoustic ones as zero, is 413 cm⁻¹."]}, "run_times": {"this_calculation": ["Our DFT code, B3LYP DFPT Γ-point phonons with their ground state (4 atoms, 500 k-points): 68 s on 16 vCPUs (Intel Xeon)."]}}